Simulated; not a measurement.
{"formula": "PuS2", "space_group": "P4/nmm", "property": "lattice thermal conductivity", "of": {"temperature_K": 300}, "method": {"name": "harmonic phonons by finite displacements in r²SCAN", "program": "Our DFT code for the forces and phonopy 4.13 for the interpolation, with our own scripts for the force constants and sums", "known_error": "In our tests of r²SCAN, 11 of 136 crystals with a measured structure had an imaginary mode, and in 7 crystals whose lowest mode was at 20i to 73i cm⁻¹, VASP's lay within 9 cm⁻¹ of it."}, "notes": ["The electrons are smeared by 0.15 eV, which weakens any anomaly that comes from the Fermi surface.", "The k-points can move a metal's low modes far: in our tests a denser mesh raised one by half in one metal, and made a large imaginary one real in another.", "The vibrations are calculated without spin–orbit coupling, which can shift them with such heavy atoms.", "We haven't tested the vibrations of any compound of Np, Pu, Am or Cm against measurement.", "The remaining notes are on the crystal's structure and ground state.", "A real form can lie above another if it is made at high pressure or temperature. DFT can also misrank two forms, as r²SCAN puts rutile above anatase, and hcp Co above bcc.", "A partly filled 5f shell has several states in r²SCAN, and a calculation can end in one that is up to 0.1 eV per atom above the lowest, with another gap and another ranking of the magnetic orders.", "r²SCAN puts the filled 5f levels of plutonium too high and the empty ones too low, which can close a gap.", "r²SCAN can give a metal moments that are too large, or that the real one lacks, and can choose the wrong order."], "caution": "Some of these results are doubtful; see the notes after them.", "values": {"conductivity_W_per_m_K": null}, "structure": {"origin_choice": 2, "cell": {"a": 3.966, "c": 7.858}, "sites": [["Pu", "2c", 0.25, 0.25, 0.2698], ["S", "2a", 0.75, 0.25, 0], ["S", "2c", 0.25, 0.25, 0.6396]], "relaxed_in": "r²SCAN", "starting_structure": "a calculated one from the Materials Project"}, "ground_state": {"method": "r²SCAN", "program": "our DFT code", "energy_above_hull_meV_per_atom": 66, "magnetic_order": "antiferromagnetic", "kind_of_order_is_decided_in_this_method": false}, "notes_on_the_results": {"notes": ["No conductivity was calculated, since the Boltzmann equation needs every phonon to be real.", "The imaginary modes weren't calculated again with more k-points, although too few can make one where the bands are steep.", "There are imaginary modes at 2 of the 6 wavevectors that were calculated. The lowest calculated mode is 69i cm⁻¹ at X. It has 73% of its kinetic energy on S and 27% on Pu, and moves the atoms mostly perpendicular to c. S moves furthest. So in r²SCAN the crystal would distort at 0 K, but that functional can invent such a mode in a magnetic metal. In our test it gave a stable ferromagnet (hcp Co) a mode of about 250i cm⁻¹ in two codes, where PBEsol has a real one at 266 cm⁻¹. The interpolation between the waves goes down to 93i cm⁻¹, which may be its own error.", "The remaining notes are on the crystal's structure and ground state.", "Another structure of this formula, one from Alexandria in space group Pbcm, lies 53 meV per atom below the crystal.", "The ground state's moments on plutonium are the spins alone, without the orbital moments that spin–orbit coupling brings. The real moments on plutonium, and their order, may be quite different, or they may vanish.", "The magnetic order is undecided, since the lowest states are too close to rank with confidence."]}, "run_times": {"this_property": ["Our DFT code, r²SCAN single point, 20 runs (spin-polarised): from 26 s (12 atoms, 400 k-points) to 23 min (24 atoms, 200 k-points) on 16 vCPUs (AMD EPYC), summing to 2.2 h.", "phonopy, phonon spectrum and thermal properties from given force constants (6 atoms): 2 s on 4 vCPUs (AMD EPYC).", "phonopy, phonon density of states from given force constants (6 atoms): 1 s on 4 vCPUs (AMD EPYC).", "Together these used 35 vCPU-hours."]}}